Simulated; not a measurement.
{"formula": "V3Si2O8", "space_group": "Pc", "property": "electronic permittivity and Born charges", "method": {"name": "HSE06 perturbation theory, with the ions held, on the structure from r²SCAN+U (U = 1 eV on V), in its magnetic order and averaged over that order's domains", "program": "dft", "known_error": "In our tests of HSE06 on 15 magnetic insulators, beside four in which it gave no value or didn't finish, the electronic permittivity was typically 6% from the measured one, and no crystal's mean error was much over 10%, except in two compounds of Eu, whose values were 20 and 51% too high."}, "notes": ["The indices and the reflectance, at normal incidence, hold well below the gap and above the vibrations, and the polarisability is by Clausius and Mossotti's relation. A single permittivity is a mean over directions, and the single index and the reflectance follow from the mean electronic permittivity. The principal indices are listed lowest first, and the birefringence is their spread.", "Tensors have x along a and y in the plane of a and b, and a Born tensor is that of the atom at its site's listed position, with a row for each direction of the field. An element's sites are numbered in the structure's order.", "The structure's stability wasn't tested in HSE06.", "The remaining notes are on the crystal's structure and ground state.", "In our tests on oxides, the gap in r²SCAN with a U missed measured ones by 0.5 eV on average, and was about as often too wide as too narrow.", "r²SCAN+U can choose the wrong magnetic order, or give one to a crystal that really has none.", "With a U, an order of the d orbitals can distort a crystal far more than it really does."], "caution": "Some of these results are doubtful; see the notes after them.", "structure": {"cell": {"a": 6.258, "b": 8.033, "c": 5.877, "beta": 117.11}, "sites": [["V", "2a", 0, 0.0003, 0], ["V", "2a", 0.2698, 0.2537, 0.3781], ["V", "2a", 0.5235, 0.4975, 0.2573], ["Si", "2a", 0.012, 0.3614, 0.7508], ["Si", "2a", 0.5136, 0.135, 0.0011], ["O", "2a", 0.0246, 0.2456, 0.5284], ["O", "2a", 0.0277, 0.2455, 0.9855], ["O", "2a", 0.2493, 0.4912, 0.867], ["O", "2a", 0.275, 0.0038, 0.8875], ["O", "2a", 0.5043, 0.2501, 0.7708], ["O", "2a", 0.5088, 0.2478, 0.228], ["O", "2a", 0.7586, 0.022, 0.1228], ["O", "2a", 0.7694, 0.4737, 0.6337]], "relaxed_in": "r²SCAN+U (U = 1 eV on V)", "starting_structure": "a calculated one from the Alexandria database"}, "values": {"electronic_permittivity": 5.51, "refractive_index": 2.35, "principal_refractive_indices": [1.944, 2.461, 2.586], "birefringence": 0.642, "reflectance_below_the_gap": 0.162, "electronic_polarisability_Å3_per_formula_unit": 18.8, "electronic_permittivity_tensor": [[5.62, 0, -0.9], [0, 6.69, 0], [-0.9, 0, 4.22]], "born_charges_e": [{"site": "V1", "mean": 4.32, "tensor": [[4.11, -0.48, -0.08], [-1.02, 5.86, 0.43], [-0.54, 0.12, 3.0]]}, {"site": "V2", "mean": 0.88, "tensor": [[0.31, -2.2, -0.11], [-2.1, 0.05, 0.94], [0.23, 0.66, 2.28]]}, {"site": "V3", "mean": 3.52, "tensor": [[4.06, 0.62, -0.92], [1.97, 3.46, -0.35], [-0.63, -0.2, 3.04]]}, {"site": "Si1", "mean": 3.76, "tensor": [[4.59, -2.1, 0.48], [0.06, 3.28, -0.79], [-0.05, 0.46, 3.42]]}, {"site": "Si2", "mean": 3.94, "tensor": [[3.78, -1.53, 0.24], [0.95, 4.52, -0.83], [0.31, 0.24, 3.53]]}, {"site": "O1", "mean": -2.2, "tensor": [[-2.78, 1.52, 1.02], [-0.99, -1.98, -0.01], [0.82, -0.89, -1.83]]}, {"site": "O2", "mean": -2.12, "tensor": [[-1.3, 0.84, -0.58], [-0.39, -3.12, 0.19], [0.11, 0.21, -1.94]]}, {"site": "O3", "mean": -1.37, "tensor": [[-1.18, -0.75, -0.03], [-1.24, -1.2, 0.54], [-0.5, -0.04, -1.71]]}, {"site": "O4", "mean": -2.35, "tensor": [[-1.63, 0.58, 0.15], [-0.94, -3.58, -0.09], [-0.36, -0.56, -1.85]]}, {"site": "O5", "mean": -2.36, "tensor": [[-1.08, 1.33, 0.3], [-0.41, -3.7, 1.21], [0.07, 0.03, -2.29]]}, {"site": "O6", "mean": -1.26, "tensor": [[-1.4, 2.23, 0.71], [0.49, -0.66, -0.32], [0.29, -1.15, -1.72]]}, {"site": "O7", "mean": -2.28, "tensor": [[-3.17, 0.95, -0.52], [0.22, -1.66, 0.04], [-0.08, 0.19, -2.03]]}, {"site": "O8", "mean": -2.5, "tensor": [[-4.31, 1.26, -0.64], [1.48, -1.28, -0.7], [0.34, 0.04, -1.9]]}]}, "ground_state": {"method": "r²SCAN+U", "program": "dft", "energy_above_hull_meV_per_atom": 26, "magnetic_order": "antiferromagnetic"}, "notes_on_the_results": {"notes": ["Where the gap without exact exchange is narrow or closed, as it is here, HSE06's electronic permittivity can be far off.", "The remaining notes are on the crystal's structure and ground state.", "The crystal's relaxation began in space group Cmce with 26 atoms in the primitive cell, and didn't keep that symmetry."]}, "run_times": {"this_property": ["HSE06 single point (26 atoms, 48 k-points, spin-polarised): 36 min on 16 vCPUs (AMD EPYC).", "HSE06 DFPT permittivity and Born charges with their ground state (26 atoms, 48 k-points, further k-points of its own for the field's response, spin-polarised): 15 min on 32 vCPUs (AMD EPYC).", "Together these used 18 vCPU-hours."]}}